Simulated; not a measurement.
{"formula": "NaThCoH6", "space_group": "F-43m", "property": "refractive index and optical absorption", "method": {"name": "r²SCAN by independent particles, moved to HSE06's gap, without excitons, local fields, phonons or spin–orbit coupling", "program": "dft", "known_error": "We have no test on magnets, and in our tests on 54 other crystals with direct gaps over 1.2 eV, it missed the refractive index measured below the gap by 3% on average."}, "notes": ["HSE06 can open a false gap in a magnetic chalcogenide, pnictide or intermetallic compound of V, Cr, Fe, Co or Ni that is really a metal, or make a real gap far too wide: in one of our tests three times the measured one.", "The onsets share the error of HSE06's gap. In our tests on 44 magnetic insulators of 3d metals, HSE06 missed the measured gap, mostly an edge of absorption, by 0.7 eV on average, and was usually too wide.", "The remaining notes are on the crystal's structure and ground state.", "r²SCAN can choose the wrong magnetic order, or give one to a crystal that really has none."], "caution": "Some of these results are doubtful; see the notes after them.", "values": {"refractive_index_at_long_wavelengths": 2.64, "electronic_permittivity": 6.99, "refractive_index_at_589_nm": 3.06, "abbe_number": null, "onset_of_direct_absorption_at_1_per_μm_eV": 2.4, "onset_above_band_gap_eV": 0.45, "onset_of_direct_absorption_at_10_per_μm_eV": 2.56, "direct_absorption_at_589_nm_per_μm": 0, "efficiency_of_an_ideal_solar_cell_0.5_μm_thick_by_direct_absorption_percent": 12.6}, "structure": {"cell": {"a": 6.976}, "sites": [["Na", "4a", 0, 0, 0], ["Th", "4b", 0.5, 0.5, 0.5], ["Co", "4c", 0.25, 0.25, 0.25], ["H", "24g", 0.0094, 0.25, 0.25]], "relaxed_in": "r²SCAN", "starting_structure": "a calculated one, made by putting other elements into a structure from the Materials Project or the Crystallography Open Database and relaxing it with the learned potential PET-OMat"}, "ground_state": {"method": "r²SCAN", "program": "dft", "energy_above_hull_meV_per_atom": 0, "magnetic_order": "antiferromagnetic"}, "notes_on_the_results": {"notes": ["Every transition is moved up by 1.19 eV, which makes the least direct gap 2.15 eV, as in HSE06. The band gap in HSE06 is 1.95 eV, and without phonons nothing is absorbed between the two.", "The transition across r²SCAN's least direct gap is forbidden or nearly so: its Kane energy 2|p|²/m is under 0.01 eV. No transition at that point up to 3.0 eV higher has a mean Kane energy of 1 eV.", "Some polarisation reaches 1 per μm at 2.30 eV, and at 2.46 eV all of them do, a spread of 0.16 eV.", "Up to 9 eV, the mean ε₂, smoothed by 0.1 eV, has peaks of 8.6 at 2.8 eV, 4.9 at 5.1 eV, 3.5 at 6.1 eV and 14 at 7.7 eV.", "The mean index rises by 0.9822 from 656 to 486 nm, for an Abbe number of 2.1, which doesn't count, since the crystal absorbs at or near those wavelengths.", "Sunlight (AM1.5G) offers 15.6 mA/cm² above the band gap of 1.95 eV, of which a film 500 nm thick on a mirror, with no reflection at its front, absorbs 8.4 by direct transitions. With only the radiative loss of a perfect absorber with that gap, a film's efficiency would be 12.6%. That is as uncertain as the absorption near the edge.", "The shift exceeds the gap that it corrects, so the strength of the absorption near the edge is uncertain. Where that absorption is strong, the index is uncertain too, even at long wavelengths. In a magnet one shift for all transitions is crude, and those within an ion's own shell, which colour many such crystals, are missing. Its magnetic order, with its orbitals, has less symmetry than the given structure, and so adds to any difference between polarisations. Domains, or warmth, would average that part out.", "The order of its spins splits polarisations that the given structure makes alike, so the spread of the onsets is unsure, and the birefringence may owe something to that order.", "The remaining notes are on the crystal's structure and ground state.", "In rougher runs, whose k-points may differ, another magnetic order lies only 1.7 meV per Co above the one that is given, and has a gap in r²SCAN that is about 0.3 eV narrower.", "In its magnetic order, a distortion shifts atoms by up to 0.02 Å, which is averaged out in the structure that is given.", "Without a U, the gap in r²SCAN of a compound with moments on an open d shell can be several times too narrow."]}, "run_times": {"this_property": ["HSE06 single point with band energies (36 atoms, 3×3×3 k-mesh, bands at 5 k-points, spin-polarised): 86 s on 16 vCPUs (Intel Xeon).", "r²SCAN single point with independent-particle optics (36 atoms, 128 k-points, 241 bands, k·p interpolation between the k-points, spin-polarised): 69 s on 16 vCPUs (AMD EPYC).", "r²SCAN single point with independent-particle optics (36 atoms, 128 k-points, 1 k-point for the optics, 111 empty bands, spin-polarised): 49 s on 16 vCPUs (Intel Xeon).", "Together these used 54 vCPU-minutes."]}}